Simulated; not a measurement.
{"property": "binding of a point defect to a dislocation", "host": "Si", "host_structure": "diamond-cubic", "dislocation": "Lomer edge dislocation", "burgers_vector": "1/2⟨110⟩, 3.85 Å long", "line": "⟨110⟩", "glide_plane": "{001}", "form": "5/7 ring (rings as seen along the line)", "defect": "Zn in place of Si", "series": ["Substitutes for Si, and its vacancy, at the Lomer edge dislocation in Si, by defect", "Zn in place of Si at the dislocations of Si, by dislocation", "Substitutional Zn at the Lomer edge dislocation in diamond-cubic elements, by host"], "definition": "The defect's energy in the perfect crystal less that at its best place found at the core, each over the same cell without it, so that a positive value means attraction. The defect is defined by the atoms added and removed, and may take any shape. The main value has the Fermi level at the middle of each method's own gap, and on each side the charge that HSE06 makes stable there, among those found. The cores' own bands keep their filling.", "cell": "A periodic cell of 560 atoms, 15.4 Å long along the line, has two straight dislocations of opposite sign. Each lies 19 Å from the nearest other, and the cell was strained to cancel its mean stress, except along the line. One dislocation takes the defect.", "method": "Plane-wave PAW DFT in our DFT code, at 0 K, with no vibrations or spin–orbit coupling. Every run has a cutoff of 330 eV (the middle of its fade, and below the program's default for many elements) and Gaussian smearing of 0.01 eV. r²SCAN relaxed the structures, at its own lattice. The values in HSE06 and a dielectric-dependent r²SCAN hybrid (8.5% exact exchange, which is 1/ε∞ in r²SCAN) are single points on those. Each supercell's energy follows our DFT code's search for lower electronic states, magnetic ones included. The reference is a perfect supercell of 576 atoms with the same length along the line. Forces are under 0.02 eV/Å, at the k-point (¼, ¼, ¼). Charged cells have Kumagai and Oba's correction, with r²SCAN's static permittivity (a mean of 11.7), and the two cells are aligned by the potential at the atoms farthest from the cores. A charge counts only where our own test finds its carriers bound to the defect, and not spread through the cell or along a core. A carrier that only a hybrid's own relaxation would trap is missed.", "search": "At the core the learned potential PET-MAD made 65 relaxations, from unlike sites and from random leaps. At each charge of the main search another learned potential relaxed 45 starts. DFT relaxed 20 structures: the lowest of those and some sites picked for their strain or bonding, and at other charges its own lowest and some with a bond opened. The perfect crystal was searched likewise, with 9 in DFT.", "known_errors": "This kind of calculation missed its small check against measurements. In Si, r²SCAN binds neutral O 44% and neutral B 90% more strongly than measured, and neutral Au 53% more weakly, though measurements average over sites. A weaker check of sites, mostly against images of nitride alloys, passed with 9 of 10: in eight cases in GaN, AlN and diamond (four from one experiment) r²SCAN puts the solute on the observed side of the core, as its size alone would, and in GaN it picks the dislocation that gathers more Al, but not the one that gathers more Mg. Binding energies in other hosts, and the charge levels, are unchecked. In 15 repeats, a cell with 1.8 times the atoms changed r²SCAN's binding by 0.025 eV (3%) on average, and by up to 0.08 eV (20%) for a charged dopant in GaAs. In 5, a longer line changed it by 0.016 eV (1%) on average. In 29 random cases, two searches from different seeds, one twice as wide and neither with exchanges of atoms, gave main values within 0.05 eV in 25. For a vacancy and an interstitial in SiC they differed by 0.6 and 0.7 eV (19 and 66%). In 6 cases the energy at some charge differed by over 0.1 eV, so the other charges and the levels are less sure. On 67 bindings in 14 semiconductors, r²SCAN in VASP differed by 0.024 eV (2%) on average, and at most by 0.18 eV (43%), for Cu in InP. That leaves out five in which VASP ended in another spin state, and those in which it gave no value. In 58 tests of r²SCAN, PBEsol and RPBE on small cells, these settings gave forces within 0.5% of those at 600 eV with the default cores.", "doubts": ["Some of these results are doubtful; see the notes after them."], "charge": {"at_the_core": -2, "in_the_perfect_crystal": -1}, "binding_energy_eV": {"r²SCAN": 1.15, "HSE06": 1.28, "dielectric-dependent r²SCAN hybrid": 1.21}, "by_charge": {"+2": {"r²SCAN at the core": "leaves holes in a band", "r²SCAN in the perfect crystal": "4 Si at 2.35–2.40 Å, 0.0 μB, and metastable, as freeing carriers to a band gains 0.10 eV"}, "+1": {"r²SCAN at the core": "not calculated", "r²SCAN in the perfect crystal": "4 Si at 2.36–2.42 Å, 1.0 μB"}, "0": {"r²SCAN at the core": "4 Si at 2.39–2.43 Å, 0.0 μB", "r²SCAN in the perfect crystal": "4 Si at 2.36–2.39 Å, 0.0 μB"}, "−1": {"r²SCAN at the core": "4 Si at 2.49–2.53 Å, 1.0 μB", "r²SCAN in the perfect crystal": "4 Si at 2.34–2.45 Å, 1.0 μB", "binding_eV": {"r²SCAN": 1.07, "HSE06": 1.2}}, "−2": {"r²SCAN at the core": "4 Si at 2.42–2.54 Å, 0.0 μB", "r²SCAN in the perfect crystal": "4 Si at 2.33–2.34 Å, 0.0 μB", "binding_eV": {"r²SCAN": 1.22, "HSE06": 1.36}}}, "charge_levels": {"about": "Transitions between the charges that count, in eV above the perfect crystal's valence edge, so with no shallow, hydrogen-like ones. HSE06 has only the charges that r²SCAN makes stable in or near its gap, at the core or in the crystal. The core's are given only within the window in which the clean core stays neutral, as judged by the clean array's bands and by opening a bond to trap two carriers.", "r²SCAN": {"crystal's_gap": 0.77, "in_the_perfect_crystal": {"+1/0": 0.01, "0/−1": 0.16, "−1/−2": 0.45}, "window": [0.21, 0.54], "at_the_core": {"−1/−2": 0.31}, "binding_eV_with_the_Fermi_level_at_the_window's_ends": [1.07, 1.22]}, "HSE06": {"crystal's_gap": 1.15, "in_the_perfect_crystal": {"+1/0": 0.04, "0/−1": 0.23, "−1/−2": 0.65}, "window": [0.23, 0.93], "at_the_core": {"−1/−2": 0.49}, "binding_eV_with_the_Fermi_level_at_the_window's_ends": [1.2, 1.36]}}, "structures_in_r²SCAN": {"about": "Of the main states. Atoms are given in Å from the guest, with z along the line, and at the core y normal to {001}. The crystal's nearest neighbours are 2.36 Å apart. A Löwdin charge depends on its basis, and suits only a comparison of the two places.", "clean_core": {"period_ang": 3.85, "in_7.70_ang_of_line": {"rings_of_3_4_5_or_7_atoms": {"5": 4, "7": 4}, "atoms_without_their_four_usual_neighbours": {}}, "shortest_and_longest_bonds_ang": {"Si–Si": [2.27, 2.56]}, "least_and_greatest_bond_angle_deg": [96, 129]}, "at_the_core": {"ang_from_the_core's_middle": 3.0, "side": "away from the extra half-plane (stretched)", "clean_site's_Voronoi_volume_percent_over_the_crystal's": 20.7, "clean_site's_neighbours": {"Si": 4}, "electron's_potential_energy_at_the_clean_site_over_the_far_atoms'_eV": -0.7, "nearest_atoms": "4 Si at 2.42–2.54 Å", "ang_off_its_site": 0.06, "host_atoms_that_moved_over_0.3_bonds": 0, "Lowdin_charge_e": 1.22, "moment_added_to_the_cell_muB": 0.0, "charge_correction_eV": 0.25, "atoms": ["Zn 0.00 0.00 0.00", "Si 0.00 -1.51 -1.90", "Si 0.00 -1.51 1.90", "Si 2.25 1.16 0.00", "Si -2.26 1.16 0.00", "Si 0.00 -0.10 -3.83", "Si 0.00 -0.10 3.83", "Si 1.93 -2.97 1.94", "Si 1.93 -2.97 -1.94", "Si -1.94 -2.97 1.94", "Si -1.94 -2.97 -1.94", "Si 2.69 2.51 1.90", "Si 2.69 2.51 -1.90", "Si -2.69 2.51 -1.90", "Si -2.69 2.51 1.90", "Si 4.15 -0.25 0.00", "Si -4.16 -0.25 0.00"]}, "in_the_perfect_crystal": {"nearest_atoms": "4 Si at 2.34–2.45 Å", "ang_off_its_site": 0.08, "host_atoms_that_moved_over_0.3_bonds": 0, "Lowdin_charge_e": 1.25, "moment_added_to_the_cell_muB": 1.0, "guest's_Hirshfeld_moment_muB": 0.12, "charge_correction_eV": 0.07, "atoms": ["Zn 0.00 0.00 0.00", "Si 1.17 -0.82 1.84", "Si -2.18 -0.83 -0.11", "Si 0.07 2.34 -0.12", "Si 1.15 -0.79 -2.01", "Si -1.05 3.11 1.81", "Si -3.29 -0.04 1.82", "Si 0.06 -0.04 3.77", "Si 1.16 -3.16 1.90", "Si -2.22 -3.16 -0.06", "Si 3.37 -0.03 1.89", "Si -3.32 -0.03 -1.98", "Si 1.13 -3.14 -1.97", "Si 2.25 3.16 -0.07", "Si -1.07 3.15 -1.99", "Si 3.36 -0.01 -1.97", "Si 0.03 -0.01 -3.90"]}}, "notes_on_the_results": {"doubts": ["So whatever happens over about 5 Å from a core may owe more to the cell than to a lone dislocation."]}, "run_times": ["r²SCAN relaxation of the host alone in the dipole's cell, with a search for lower electronic states, in our DFT code (560 atoms): 302 s on 32 vCPUs (AMD EPYC).", "a search of a defect's sites and shapes, with the learned potential PET-MAD, 2 runs (560 to 576 atoms): 184 to 254 s each on 16 vCPUs (AMD EPYC, Intel Xeon).", "r²SCAN relaxation of the defect in the dipole's cell, with a search for lower electronic states, in our DFT code, 20 runs (560 atoms): 24 to 193 s each on one H100.", "relaxations with a learned potential, and not DFT, 9 runs (560 to 576 atoms): 4 to 8 s each on one shared H100.", "HSE06 single point of the defect in the dipole's cell, with a search for lower electronic states, in our DFT code, 3 runs (560 atoms): 44 to 49 s each on one H100.", "HSE06 single point of the host alone in the dipole's cell, with a search for lower electronic states, in our DFT code (560 atoms): 49 s on one H100.", "r²SCAN relaxation of carriers that the clean core traps, in the dipole's cell, with a search for lower electronic states, in our DFT code, 2 runs (560 atoms): 529 to 591 s each on 32 vCPUs (AMD EPYC).", "dielectric-dependent r²SCAN hybrid single point of the defect in the dipole's cell, with a search for lower electronic states, in our DFT code (560 atoms): 58 s on one H100.", "dielectric-dependent r²SCAN hybrid single point of the host alone in the dipole's cell, with a search for lower electronic states, in our DFT code (560 atoms): 56 s on one H200.", "r²SCAN relaxation of the host alone in the perfect supercell, with a search for lower electronic states, in our DFT code (576 atoms): 321 s on 32 vCPUs (AMD EPYC).", "r²SCAN relaxation of the defect in the perfect supercell, with a search for lower electronic states, in our DFT code, 9 runs (576 atoms): 27 to 103 s each on one H100.", "HSE06 single point of the defect in the perfect supercell, with a search for lower electronic states, in our DFT code, 5 runs (576 atoms): 48 to 642 s each on one H100.", "HSE06 single point of the host alone in the perfect supercell, with a search for lower electronic states, in our DFT code (576 atoms): 47 s on one H100.", "dielectric-dependent r²SCAN hybrid single point of the defect in the perfect supercell, with a search for lower electronic states, in our DFT code (576 atoms): 71 s on one H100.", "dielectric-dependent r²SCAN hybrid single point of the host alone in the perfect supercell, with a search for lower electronic states, in our DFT code (576 atoms): 56 s on one H200."]}